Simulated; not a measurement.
{"formula": "RbCl", "space_group": "Fm-3m", "property": "the elastic constants, and the bulk, shear and Young's moduli", "method": {"name": "small strains, starting from the crystal as relaxed in PBE", "program": "our DFT code", "run_in": "PBE", "as_run": ["Our DFT code strained the relaxed crystal, in PBE."], "in_general": "The cell is strained slightly along each independent direction, its atoms are relaxed, and the elastic constants are read from the stresses, in the ground state's own method and magnetic order. The moduli are Hill's means for a dense polycrystal at 0 K. They say how a perfect crystal gives at first, and nothing of when it yields or breaks. Our DFT code, VASP or ABINIT gives the forces and stresses, and our own scripts fit the constants to them. Outside our DFT code they also relax the atoms, and they correct VASP's stress for its cutoff."}, "notes": ["Our DFT code strained the relaxed crystal, in PBE."], "structure": {"cell": {"a": 6.699}, "sites": [["Rb", "4a", 0, 0, 0], ["Cl", "4b", 0.5, 0.5, 0.5]], "relaxed_in": "PBE", "starting_structure": "a measured one from the Crystallography Open Database"}, "values": {"bulk_modulus_in_GPa": 14, "shear_modulus_in_GPa": 8, "Young's_modulus_in_GPa": 20}, "notes_on_the_results": {"notes": ["Elastic constants in GPa (atoms relaxed under strains of about 1%): C₁₁ = 31.8, C₁₂ = 5.4, C₄₄ = 5.3.", "A polycrystal, by Hill's mean: bulk modulus 14.2 GPa, shear modulus 7.7 GPa, Young's modulus 19.5 GPa, Poisson's ratio 0.27."]}, "run_times": {"this_calculation": ["Our DFT code, PBE relaxation in a fixed cell for the elastic constants, 2 runs (2 atoms, 6×6×6 k-mesh, 1 step): 1 to 2 s each on 4 vCPUs (Intel Xeon)."]}}